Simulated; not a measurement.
{"formula": "CsCl", "space_group": "Pm-3m", "property": "the band gap in LAK, TASK, mTASK or HLE17, semilocal stand-ins for a hybrid", "method": {"name": "a meta-GGA made for gaps, starting from the crystal as relaxed in r²SCAN+rVV10", "program": "VASP 6.6.1", "settings": {"functional": "LAK"}, "run_in": "LAK", "in_general": "Each meta-GGA is self-consistent on the ground state's structure and magnetic order, without spin–orbit coupling. In our tests against measured gaps, mean errors for s–p semiconductors and wide-gap insulators were: TASK +0.1 and −0.5 eV, mTASK +0.4 and +0.5, LAK −0.2 and −2.4, HLE17 −0.3 and −1.7, and r²SCAN −0.6 and −2.5. All were low for oxides with empty d shells, and TASK averaged −0.7 in oxides and fluorides. VASP gives the levels, and our own scripts find the band edges. Any check in GPAW calls Libxc through a wrapper of our own for LAK and HLE17, and makes some of its PAW files afresh."}, "values": {"band_gap_in_LAK_in_eV": 5.88, "excess_of_the_least_direct_gap_over_the_band_gap_in_LAK_in_eV": 0}, "structure": {"cell": {"a": 4.085}, "sites": [["Cs", "1a", 0, 0, 0], ["Cl", "1b", 0.5, 0.5, 0.5]], "relaxed_in": "r²SCAN+rVV10", "starting_structure": "a measured one from the Crystallography Open Database"}, "notes_on_the_results": {"notes": ["Band gap in LAK, by VASP, on the structure that r²SCAN+rVV10 gave: 5.88 eV, direct, at Γ.", "Band gap in r²SCAN+rVV10 itself, by our DFT code in the ground state: 5.81 eV, direct, at Γ."]}, "run_times": {"this_calculation": ["VASP, LAK ground state and band-edge search (2 atoms, 128 k-points): 24 s on 16 vCPUs (AMD EPYC)."]}}